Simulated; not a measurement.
{"formula": "SrNiIrP2", "space_group": "I-4m2", "property": "plasma frequency and Fermi velocity", "method": {"name": "r²SCAN", "program": "The DFT code and BoltzTraP2 26.3.1", "known_error": "In our tests on 28 metals, its plasma frequencies missed the measured ones by 13% in the median and were mostly too high, most of all in the magnets Fe and FeSn, at 1.7 and 2.6 times the measured."}, "notes": ["BoltzTraP2 interpolated the bands from 525 irreducible k-points. The sums over the Fermi surface are at 300 K, without spin–orbit coupling. The plasma frequency is Drude's, unscreened. All electrons are taken to have one mean free path λ, which isn't calculated. Correlations that make electrons heavier are left out."], "values": {"plasma_frequency_eV": 4.5, "rms_fermi_velocity_1e5_m_per_s": 4.91, "resistivity_times_mean_free_path_1e-16_ohm_m2": 12.7, "lowest_plasma_frequency_eV": 3.46, "highest_plasma_frequency_eV": 4.94, "resistivity_times_mean_free_path_along_best_axis_1e-16_ohm_m2": 10.3, "resistivity_times_mean_free_path_along_worst_axis_1e-16_ohm_m2": 23.1}, "structure": {"cell": {"a": 3.916, "c": 11.691}, "sites": [["Sr", "2a", 0, 0, 0], ["Ni", "2c", 0, 0.5, 0.25], ["Ir", "2d", 0, 0.5, 0.75], ["P", "4e", 0, 0, 0.3538]], "relaxed_in": "r²SCAN", "starting_structure": "a calculated one from the Alexandria database"}, "ground_state": {"method": "r²SCAN", "program": "dft", "energy_above_hull_meV_per_atom": 101, "magnetic_order": "none"}, "notes_on_the_results": {"notes": ["The plasma frequency is 4.94 eV in the ab plane and 3.46 along c, with a root mean square of 4.50. On their own k-mesh, these sums have 0.57 states per eV and atom at the Fermi level.", "The resistivity times λ is 10.3 × 10⁻¹⁶ Ω m² in the ab plane and 23.1 along c, with a harmonic mean of 12.7."]}, "run_times": {"this_property": ["r²SCAN single point with band energies, 4 runs (5 atoms, 512 k-points): from 10 s (bands at 87 k-points) to 24 s (bands at 320 k-points) on 4 vCPUs (AMD EPYC), summing to 71 s.", "r²SCAN single point with band energies (5 atoms, 512 k-points, bands at 525 k-points): 9 s on 16 vCPUs (AMD EPYC).", "BoltzTraP2, band interpolation and Boltzmann transport, 3 runs (5 atoms, 4 bands): from 5 s (87 irreducible k-points) to 10 s (525 irreducible k-points) on 4 vCPUs (AMD EPYC), summing to 21 s.", "Together these used 8.5 vCPU-minutes."]}}